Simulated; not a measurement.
{"formula": "PtSeS", "space_group": "R-3m", "property": "spin–orbit splittings at the band edges", "method": {"name": "r²SCAN with spin–orbit coupling", "program": "dft", "known_error": "In our tests on 11 semiconductors with no atom heavier than tellurium, r²SCAN's split-off energies were typically 5% under the measured ones (in Carrier and Wei, arXiv:cond-mat/0403409), while its gaps are usually too narrow, and its spin splittings have had only one test against measurement (Sakano et al., arXiv:1205.3005)."}, "notes": ["The bands, and so the gap, were made self-consistent with spin–orbit coupling, with no atom moved.", "The crystal has an inversion, which with time reversal keeps every level twofold, so no band's spins are split.", "Coordinates of k are in the reciprocal axes of the conventional cell."], "caution": "The crystal's structure or ground state is in some doubt; see the notes after the results.", "structure": {"cell": {"a": 3.619, "c": 33.196}, "sites": [["Pt", "6c", 0, 0, 0.0851], ["Se", "6c", 0, 0, 0.3782], ["S", "6c", 0, 0, 0.2115]], "relaxed_in": "r²SCAN+rVV10", "starting_structure": "a calculated one from the Open Quantum Materials Database"}, "values": {"r²SCAN_gap_without_the_coupling_eV": 0.74, "r²SCAN_gap_with_the_coupling_eV": 0.77, "valence_top_at": "near k = (0.14, 0, 0.65)", "conduction_bottom_at": "near k = (0, 0.27, 1.11)", "valence_spin_splitting_meV": 0, "valence_spin_splitting_coefficient_α_eV_Å": 0, "conduction_spin_splitting_meV": 0, "conduction_spin_splitting_coefficient_α_eV_Å": 0}, "ground_state": {"method": "r²SCAN+rVV10", "program": "dft", "energy_above_hull_meV_per_atom": 26, "magnetic_order": "none"}, "notes_on_the_results": {"notes": ["Without the coupling, neither edge is a threefold level that lies clear of the other bands, so no split-off energy is given.", "The remaining notes are on the crystal's structure and ground state.", "Another structure of this formula, one from the Materials Project in space group P3m1, lies 15 meV per atom below the crystal.", "At its size, the gap in r²SCAN+rVV10 is typically 20 to 40% too narrow, by our tests, and can be under half the real one."]}, "run_times": {"this_property": ["r²SCAN single point, 2 runs (6 atoms): 4 s (100 k-points) and 6 s (432 k-points) on 4 vCPUs (Intel Xeon).", "r²SCAN single point with band energies, 2 runs (6 atoms, 196 k-points): 3 s (bands at 31 k-points) and 11 s (bands at 113 k-points) on 4 vCPUs.", "r²SCAN+SOC single point with band energies (6 atoms, 128 k-points, with a search for the band edges over many further k-points): 9 s on 16 vCPUs (AMD EPYC).", "Together these used 4.0 vCPU-minutes."]}}